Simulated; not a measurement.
{"formula": "ZrTiSe4", "space_group": "C2/m", "property": "relaxed structure and formation energy", "method": {"name": "r²SCAN+rVV10", "program": "dft", "known_error": "On layered crystals in our tests, it missed measured formation enthalpies by 0.08 eV per atom and volumes by 1.9% on average. Its competing phases and elements may have used any of our builds. Put on one zero, their energies agreed within 0.13 meV per atom in nine of ten, but about one magnetic run in fifty ended in another state."}, "notes": ["A learned potential took the relaxation's first steps, and DFT finished it. No distortion of lower symmetry was looked for, except any that an order of spins or orbitals brings, so the crystal may be unstable against one.", "The hull is built from a list of measured and predicted phases of these elements, in the same method. Most of those were relaxed by a learned potential and then loosely by DFT, which in a few left the potential's cell as it was.", "In our tests the cohesive energies of 22 transition metals missed by 0.4 eV per atom on average, and a compound carries its elements' errors in proportion.", "A label such as Se1 counts that element's sites, in the structure's order.", "The formation energy is relative to ω-Zr (lower in r²SCAN+rVV10 than its usual form), ω-Ti (lower in r²SCAN+rVV10 than its usual form) and trigonal Se."], "caution": "Some of these results are doubtful; see the notes after them.", "values": {"formation_energy_eV_per_atom": -1.416, "energy_above_hull_meV_per_atom": 20, "cohesive_energy_eV_per_atom": 5.03, "band_gap_eV": 0.06, "gap_is_direct": true, "least_direct_gap_eV": 0.06, "density_g_per_cm3": 5.27, "volume_Å3_per_atom": 23.9, "magnetic_order": "none", "dimensions_of_bonding": 2, "is_polar": false, "nearest_neighbours_Å": {"Ti–Se": 2.57, "Zr–Se": 2.67}, "neighbours": {"Zr": "6 Se at 2.67 Å [ZrSe₆ octahedron]", "Ti": "6 Se (2 at 2.57 and 4 at 2.58 Å) [TiSe₆ octahedron, angles 87 to 93°]", "Se1": "2 Ti at 2.58 Å and 1 Zr at 2.67 Å", "Se2": "1 Ti at 2.57 Å and 2 Zr at 2.67 Å"}, "shortest_distances_of_other_pairs_Å": {"Zr–Zr": 3.67, "Ti–Ti": 3.67, "Zr–Ti": 3.68}, "lowest_mixture_of_other_formulas": [{"formula": "TiSe2", "space_group": "P-3m1", "share_of_atoms": 0.5, "formation_energy_eV_per_atom": -1.304, "structure_is_from": "the Materials Project"}, {"formula": "ZrSe2", "space_group": "P-3m1", "share_of_atoms": 0.5, "formation_energy_eV_per_atom": -1.57, "structure_is_from": "the Materials Project"}], "energy_above_that_mixture_meV_per_atom": 20}, "measured": ["Measured on ZrTiSe4 (P2/m): volume 23.13 Å³/atom (diffraction)."], "structure": {"cell": {"a": 13.792, "b": 3.675, "c": 6.37, "beta": 117.34}, "sites": [["Zr", "2a", 0, 0, 0], ["Ti", "2d", 0, 0.5, 0.5], ["Se", "4i", 0.1242, 0, 0.7784], ["Se", "4i", 0.3725, 0, 0.6942]], "relaxed_in": "r²SCAN+rVV10", "before_relaxation": {"source": "a calculated one from the Alexandria database", "space_group": "C2/m", "cell": {"a": 14.67, "b": 3.674, "c": 6.361, "beta": 115.69}, "sites": [["Zr", "2a", 0, 0, 0], ["Ti", "2d", 0, 0.5, 0.5], ["Se", "4i", 0.117, 0, 0.7712], ["Se", "4i", 0.3789, 0, 0.6994]]}}, "notes_on_the_results": {"notes": ["With a gap as narrow as this crystal's, r²SCAN+rVV10 can put the wrong valley lowest, as it does in Ge.", "Through its 6 Se, Zr shares edges with 2 Zr and 4 Ti. Through its 6 Se, Ti shares edges with 4 Zr and 2 Ti.", "The strongest bonds, judged by their lengths, form layers, and the shortest contact between those is Se–Se at 3.64 Å.", "Another structure of this formula, one from the Materials Project in space group P2/m, lies 1 meV per atom below the crystal, which counts as a tie, and has nearly the same volume.", "No lower state came from starting with parallel spins.", "The band gap is direct, at Γ. The conduction bands are as low at the zone-boundary point k = (0.5, 0.5, −0.5), to within 0.01 eV. Here k is in the reciprocal axes of the conventional cell.", "In r²SCAN+rVV10, a gap as narrow as this crystal's is often half the real one, or less."]}, "run_times": {"relaxation_and_ground_state": ["The learned potential PET-MAD, first guess at the structure, which DFT may not use (6 atoms): 11 s on 4 vCPUs (AMD EPYC).", "r²SCAN+rVV10 single point, 2 runs (6 atoms): 7 s (240 k-points, light settings) and 10 s (60 k-points, spin-polarised) on 4 vCPUs (AMD EPYC).", "r²SCAN+rVV10 single point, 2 runs (6 atoms, 240 k-points, spin-polarised, light settings): 8 s each on 16 vCPUs (AMD EPYC).", "r²SCAN+rVV10 relaxation, 3 runs (6 atoms): from 7 s (240 k-points, 4 steps) to 14 s (648 k-points, 4 steps) on 16 vCPUs (AMD EPYC), summing to 29 s.", "r²SCAN+rVV10 single point with band energies (6 atoms, 288 k-points, bands at 414 k-points): 10 s on 16 vCPUs (AMD EPYC).", "r²SCAN+rVV10 single point with band energies (6 atoms, 288 k-points, bands at 22 k-points): 13 s on 4 vCPUs (AMD EPYC).", "Together these used 17 vCPU-minutes."]}}